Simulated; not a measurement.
{"formula": "Sr3Zn2Si4", "space_group": "C2/m", "property": "orbital make-up of the electronic states", "method": {"name": "r²SCAN, with Löwdin's projections of the states", "program": "our DFT code", "known_error": "In our tests on 61 crystals, our DFT code and VASP agreed within 0.05 eV on a centre and 1 point on a share nine times in ten, but another choice of orbitals often changes a share by 10 to 60% of itself, and typically moves a centre by 0.1 eV, or by 0.3 for an early metal's d and 0.7 for a metal's p."}, "notes": ["Our DFT code projects the states on free atoms' orbitals, made orthogonal by Löwdin's method, and our own script averages over energy, so counts and shares are approximate.", "A shell's centre is the mean energy of the middle 80% of its filled states, over all its element's atoms, and its marks are the means around their 10% and 90% points. Its count includes its share of the bonds, so a formally empty shell has one too.", "In our tests against measurement (in arXiv:1505.05245 and arXiv:2007.11150), r²SCAN put the d states of Zn and Cd 1.6 to 3.2 eV too high.", "Energies are from the Fermi level, and states are counted down to −17 eV. A shell may have gaps between its marks, so its centre is a mean and needn't be a level. Weight in a distant band can pull a mark far out, and the centre too.", "Densities of states are of both spins, and are converged to about 5%, except beside narrow peaks and in dips. Those at the Fermi level are averaged over about 0.1 eV, so beside a steep edge they take in its tail.", "The rest of the states lies in shells that aren't named, such as most elements' outer s, or in no orbital, as between the atoms. Most metals' empty p shells aren't projected on, so their neighbours' counts and shares take in part of that weight.", "The empty d shell of Sr is projected on for the shares, and not for the counts.", "The d shell of Sr is wide enough to take in part of the neighbours' states, so its weight at the Fermi level can be too high."], "structure": {"cell": {"a": 11.753, "b": 4.204, "c": 8.55, "beta": 94.7}, "sites": [["Sr", "2a", 0, 0, 0], ["Sr", "4i", 0.3373, 0, 0.3307], ["Zn", "4i", 0.3879, 0, 0.7167], ["Si", "4i", 0.0579, 0, 0.3902], ["Si", "4i", 0.281, 0, 0.9447]], "relaxed_in": "r²SCAN", "starting_structure": "a calculated one from the Alexandria database"}, "values": {"filled_shells": {"Zn 3d": {"electrons_per_atom": 9.9, "centre_eV": -7.82, "lower_mark_eV": -8.2, "upper_mark_eV": -7.5}, "Si 3p": {"electrons_per_atom": 3.7, "centre_eV": -2.79, "lower_mark_eV": -6.5, "upper_mark_eV": -0.9}}, "states_at_the_fermi_level_per_eV_per_atom": 0.22, "mean_states_per_eV_per_atom_in_ranges_from_the_fermi_level": {"−1.5 to 0 eV": 0.35, "−0.3 to 0 eV": 0.17, "0 to 0.3 eV": 0.31, "0 to 1.5 eV": 0.34}, "shares_at_the_fermi_level_percent": {"Sr 4d": 51, "Si 3p": 29, "the rest": 20}, "states_at_the_fermi_level_per_eV_per_atom_of_its_element": {"Sr 4d": 0.34, "Zn 3d": 0.005, "Si 3p": 0.14}}, "ground_state": {"method": "r²SCAN", "program": "our DFT code", "energy_above_hull_meV_per_atom": 0, "magnetic_order": "none"}, "notes_on_the_results": {"notes": ["Within 1.5 eV of the Fermi level the density of states, per eV and atom and averaged over about 0.1 eV, is highest (0.52) at −1.25 eV. Within 1.5 eV of the Fermi level it is lowest (0.16) at −0.15 eV."]}, "run_times": {"this_property": ["Our DFT code, r²SCAN single point with density of states, 2 runs (9 atoms, 324 k-points, 2,312-point k-mesh for the density of states): 30 to 41 s each on 16 vCPUs (AMD EPYC).", "Of these, the runs added for the analysis of the shells (methods run: r²SCAN) used 8.0 vCPU-minutes.", "Of these, the runs added for the analysis of the Fermi level (methods run: r²SCAN) used 11 vCPU-minutes.", "A calculation may also rest on runs that weren't added for it."]}}